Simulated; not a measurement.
{"formula": "Rb2LaPaS4", "space_group": "P2/m", "property": "Bader charges", "method": {"name": "r²SCAN+rVV10, with Bader's analysis of the density", "program": "our DFT code", "known_error": "In our tests on over 100 crystals, our DFT code's and VASP's mean charges of an element differed by 0.01 e in the median, and by about 0.3 e at most, in perchlorates, where our DFT code's match a calculation with all the electrons."}, "notes": ["A Bader charge is not an oxidation state: in a salt it's usually smaller, and in an alloy it also counts how the atoms share the space.", "Our own script averages the atoms' charges, and gives any maximum of the density on a bond between two like atoms of a non-metal or metalloid to those atoms.", "Electrons between the atoms, as in an electride, count as an atom's unless the density has a maximum there.", "The values leave out spin–orbit coupling.", "The remaining notes are on the crystal's structure and ground state.", "Few compounds of Pa have been made, so a missing competing phase is likelier than usual.", "A partly filled 5f shell has several states in r²SCAN, and a calculation can end in one that is up to 0.1 eV per atom above the lowest, with another gap and another ranking of the magnetic orders.", "r²SCAN puts the filled 5f levels of protactinium too high and the empty ones too low, which can close a gap.", "r²SCAN+rVV10 can give a metal moments that are too large, or that the real one lacks, and can choose the wrong order."], "caution": "The crystal's structure or ground state is in some doubt; see the notes after the results.", "values": {"mean_charges_e": {"Rb": 0.78, "La": 1.85, "Pa": 2.06, "S": -1.37}, "mean_basin_volumes_Å3": {"Rb": 27.8, "La": 21.8, "Pa": 22.1, "S": 33.1}}, "structure": {"cell": {"a": 7.276, "b": 4.167, "c": 8.022, "beta": 107.47}, "sites": [["Rb", "1a", 0, 0, 0], ["Rb", "1e", 0.5, 0.5, 0], ["La", "1f", 0, 0.5, 0.5], ["Pa", "1g", 0.5, 0, 0.5], ["S", "2m", 0.2453, 0, 0.7029], ["S", "2n", 0.2766, 0.5, 0.3008]], "relaxed_in": "r²SCAN+rVV10", "starting_structure": "a calculated one from the Alexandria database"}, "ground_state": {"method": "r²SCAN+rVV10", "program": "our DFT code", "energy_above_hull_meV_per_atom": 44, "magnetic_order": "antiferromagnetic"}, "notes_on_the_results": {"notes": ["The remaining notes are on the crystal's structure and ground state.", "The ground state's moments on protactinium are the spins alone, without the orbital moments that spin–orbit coupling brings. The real moments on protactinium, and their order, may be quite different, or they may vanish.", "Spin–orbit coupling takes the ground state's density of states at the Fermi level from 0.41 to 0.50 per eV per atom."]}, "run_times": {"this_property": ["Our DFT code, r²SCAN+rVV10 single point with Bader charges (16 atoms, 192 k-points, spin-polarised): 4.3 min on 16 vCPUs (Intel Xeon)."]}}